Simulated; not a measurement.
{"formula": "Li4BeCl6", "space_group": "Cc", "property": "Bader charges", "method": {"name": "r²SCAN, with Bader's analysis of the density", "program": "our DFT code", "known_error": "In our tests on over 100 crystals, our DFT code's and VASP's mean charges of an element differed by 0.01 e in the median, and by about 0.3 e at most, in perchlorates, where our DFT code's match a calculation with all the electrons."}, "notes": ["A Bader charge is not an oxidation state: in a salt it's usually smaller, and in an alloy it also counts how the atoms share the space.", "Our own script averages the atoms' charges, and gives any maximum of the density on a bond between two like atoms of a non-metal or metalloid to those atoms.", "The remaining notes are on the crystal's structure and ground state.", "The gap of a halide in r²SCAN is typically 25 to 35% too narrow, by our tests."], "values": {"mean_charges_e": {"Li": 0.91, "Be": 1.72, "Cl": -0.89}, "mean_basin_volumes_Å3": {"Li": 3.8, "Be": 1.8, "Cl": 34.3}}, "structure": {"cell": {"a": 11.835, "b": 6.79, "c": 11.845, "beta": 110.3}, "sites": [["Li", "4a", 0, 0.075, 0], ["Li", "4a", 0.1399, 0.2842, 0.3445], ["Li", "4a", 0.3275, 0.3906, 0.6922], ["Li", "4a", 0.3494, 0.1067, 0.0019], ["Be", "4a", 0.0769, 0.2306, 0.7564], ["Cl", "4a", 0.1312, 0.4735, 0.6907], ["Cl", "4a", 0.1388, 0.015, 0.2026], ["Cl", "4a", 0.1438, 0.2463, 0.9374], ["Cl", "4a", 0.3284, 0.245, 0.5082], ["Cl", "4a", 0.3957, 0.2717, 0.1945], ["Cl", "4a", 0.4546, 0.2743, 0.8858]], "relaxed_in": "r²SCAN", "starting_structure": "a calculated one from the Alexandria database"}, "ground_state": {"method": "r²SCAN", "program": "our DFT code", "energy_above_hull_meV_per_atom": 12, "magnetic_order": "none"}, "run_times": {"this_property": ["Our DFT code, r²SCAN single point with Bader charges (22 atoms, 98 k-points): 12 s on 16 vCPUs (AMD EPYC)."]}}